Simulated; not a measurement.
{"material": "amorphous In₀.₆Sc₀.₄O₁.₅ on GaN", "family": "amorphous insulators on GaN and silicon carbide", "design": {"channel": "GaN", "host": "In", "guest": "Sc", "share": 0.4, "nitrogen": 0}, "what": "one periodic stack of amorphous In₀.₆Sc₀.₄O₁.₅ and GaN(0001), with two interfaces", "formula": "Ga120In29Sc19H18N120O81", "method": "Quenched from the melt with the learned potential PET-MAD, and partly relaxed in r²SCAN with the channel's inner planes held. The barriers use this stack's line-up, HSE06 edges for the channel, and dielectric-dependent PBE0 edges for the vibrating glass. The channel is two mirrored halves, whose backs are capped with hydrogen and face each other across a gap.", "check_against_measurements": {"summary": "Barriers for holes were compared with 18 photoemission values from three groups, mostly of simple oxides on GaN. A change of insulator within one group's values was 0.63 eV off, against 1.03 eV for predicting no change, but among the metal oxides alone it was hardly better than predicting no change. Barriers for electrons failed the same check (1.6 eV off, no better than no change), and oxynitrides, the interface's own dipole and the other properties are unchecked.", "properties": {"barrier for holes": {"bar": "missed, with an error in a change of 0.63 eV, where 0.5 was allowed and predicting no change gives 1.03", "least_change_taken_as_resolved": "0.65 eV"}}, "failed": {"barrier for electrons": "an error in a change of 1.63 eV, against a bar of 0.50 and 1.60 for predicting no change"}}, "known_limit": "Against 12 measured cases on GaN and SiC, ten of this method's conduction edges were within about 0.8 eV, as often high as low. MgO's was about 3 eV too low, and that of an oxide of Al and Ti 1.5 eV too high. So a change in the barrier for electrons between insulators was no better than predicting none.", "caveats": ["By our own rule, a cell is partly crystallised if its cations' strongest Bragg peak is over half a perfect crystal's. Glassy ones have 0.15 to 0.4 of it, and some lie between.", "The hybrid's gaps of these glasses can miss those of real films by about 2 eV either way. Silica's is 9.9 eV against a measured 8.9 (Afanas'ev and Stesmans, 2000), and MgO's barriers on GaN are 2.3 eV for holes and 0.1 for electrons, against a measured 1.2 and 2.8 (Supardan and colleagues, 2019)."], "quench_ps": 13.8, "partly_crystallised": false, "strongest_bragg_peak_of_the_cations": 0.337, "barriers_ev": {"electrons": -0.966, "holes": 1.434}, "r2scan_gap_at_one_k_point_ev": 1.169, "largest_force_left_ev_angstrom": 0.047, "structure_from_learned_potential": {"lattice_angstrom": [[9.567, 5.524, 0.0], [-9.567, 5.524, 0.0], [0.0, 0.0, 47.043]], "sites_fractional": [["Ga", 0.0021, 0.4994, 0.5969], ["Ga", 0.1689, 0.8317, 0.5957], ["Ga", 0.0019, 0.9994, 0.5961], ["Ga", 0.1728, 0.3371, 0.5974], ["Ga", 0.3361, 0.6671, 0.5963], ["Ga", 0.3358, 0.1688, 0.5981], ["Ga", 0.5008, 0.4973, 0.5994], ["Ga", 0.6696, 0.8306, 0.5973], ["Ga", 0.5041, 0.0005, 0.5963], ["Ga", 0.6683, 0.3318, 0.597], ["Ga", 0.8324, 0.6637, 0.5969], ["Ga", 0.8357, 0.1666, 0.5966], ["N", 0.1684, 0.6658, 0.5824], ["N", 0.336, 0.001, 0.5834], ["N", 0.1693, 0.1664, 0.5832], ["N", 0.339, 0.5018, 0.5833], ["N", 0.5042, 0.8342, 0.5828], ["N", 0.5019, 0.333, 0.5837], ["N", 0.6664, 0.6628, 0.5833], ["N", 0.8342, 0.9987, 0.5831], ["N", 0.6694, 0.1665, 0.5827], ["N", 0.8345, 0.499, 0.5829], ["N", 0.0002, 0.831, 0.5831], ["N", 0.0029, 0.3334, 0.5831], ["Ga", 0.1668, 0.6663, 0.5412], ["Ga", 0.3339, 0.0007, 0.5417], ["Ga", 0.1674, 0.1669, 0.5418], ["Ga", 0.3346, 0.5002, 0.5419], ["Ga", 0.5008, 0.8335, 0.5416], ["Ga", 0.5002, 0.3336, 0.5421], ["Ga", 0.6661, 0.6657, 0.5419], ["Ga", 0.833, 0.9995, 0.5416], ["Ga", 0.6671, 0.1668, 0.5414], ["Ga", 0.8335, 0.4999, 0.5416], ["Ga", 0.9997, 0.8327, 0.5415], ["Ga", 0.0006, 0.3335, 0.5417], ["N", 0.0, 0.5, 0.5276], ["N", 0.1667, 0.8333, 0.5276], ["N", 0.0, 0.0, 0.5276], ["N", 0.1667, 0.3333, 0.5276], ["N", 0.3333, 0.6667, 0.5276], ["N", 0.3333, 0.1667, 0.5276], ["N", 0.5, 0.5, 0.5276], ["N", 0.6667, 0.8333, 0.5276], ["N", 0.5, 0.0, 0.5276], ["N", 0.6667, 0.3333, 0.5276], ["N", 0.8333, 0.6667, 0.5276], ["N", 0.8333, 0.1667, 0.5276], ["Ga", 0.0, 0.5, 0.486], ["Ga", 0.1667, 0.8333, 0.486], ["Ga", 0.0, 0.0, 0.486], ["Ga", 0.1667, 0.3333, 0.486], ["Ga", 0.3333, 0.6667, 0.486], ["Ga", 0.3333, 0.1667, 0.486], ["Ga", 0.5, 0.5, 0.486], ["Ga", 0.6667, 0.8333, 0.486], ["Ga", 0.5, 0.0, 0.486], ["Ga", 0.6667, 0.3333, 0.486], ["Ga", 0.8333, 0.6667, 0.486], ["Ga", 0.8333, 0.1667, 0.486], ["N", 0.1667, 0.6667, 0.4724], ["N", 0.3333, 1.0, 0.4724], ["N", 0.1667, 0.1667, 0.4724], ["N", 0.3333, 0.5, 0.4724], ["N", 0.5, 0.8333, 0.4724], ["N", 0.5, 0.3333, 0.4724], ["N", 0.6667, 0.6667, 0.4724], ["N", 0.8333, 1.0, 0.4724], ["N", 0.6667, 0.1667, 0.4724], ["N", 0.8333, 0.5, 0.4724], ["N", 0.0, 0.8333, 0.4724], ["N", 1.0, 0.3333, 0.4724], ["Ga", 0.1667, 0.6667, 0.4308], ["Ga", 0.3333, 1.0, 0.4308], ["Ga", 0.1667, 0.1667, 0.4308], ["Ga", 0.3333, 0.5, 0.4308], ["Ga", 0.5, 0.8333, 0.4308], ["Ga", 0.5, 0.3333, 0.4308], ["Ga", 0.6667, 0.6667, 0.4308], ["Ga", 0.8333, 1.0, 0.4308], ["Ga", 0.6667, 0.1667, 0.4308], ["Ga", 0.8333, 0.5, 0.4308], ["Ga", 0.0, 0.8333, 0.4308], ["Ga", 1.0, 0.3333, 0.4308], ["N", 0.0, 0.5, 0.4172], ["N", 0.1667, 0.8333, 0.4172], ["N", 0.0, 0.0, 0.4172], ["N", 0.1667, 0.3333, 0.4172], ["N", 0.3333, 0.6667, 0.4172], ["N", 0.3333, 0.1667, 0.4172], ["N", 0.5, 0.5, 0.4172], ["N", 0.6667, 0.8333, 0.4172], ["N", 0.5, 0.0, 0.4172], ["N", 0.6667, 0.3333, 0.4172], ["N", 0.8333, 0.6667, 0.4172], ["N", 0.8333, 0.1667, 0.4172], ["Ga", 0.0, 0.5, 0.3756], ["Ga", 0.1667, 0.8333, 0.3756], ["Ga", 0.0, 0.0, 0.3756], ["Ga", 0.1667, 0.3333, 0.3756], ["Ga", 0.3333, 0.6667, 0.3756], ["Ga", 0.3333, 0.1667, 0.3756], ["Ga", 0.5, 0.5, 0.3756], ["Ga", 0.6667, 0.8333, 0.3756], ["Ga", 0.5, 0.0, 0.3756], ["Ga", 0.6667, 0.3333, 0.3756], ["Ga", 0.8333, 0.6667, 0.3756], ["Ga", 0.8333, 0.1667, 0.3756], ["N", 0.1667, 0.6667, 0.362], ["N", 0.3333, 1.0, 0.362], ["N", 0.1667, 0.1667, 0.362], ["N", 0.3333, 0.5, 0.362], ["N", 0.5, 0.8333, 0.362], ["N", 0.5, 0.3333, 0.362], ["N", 0.6667, 0.6667, 0.362], ["N", 0.8333, 1.0, 0.362], ["N", 0.6667, 0.1667, 0.362], ["N", 0.8333, 0.5, 0.362], ["N", 0.0, 0.8333, 0.362], ["N", 1.0, 0.3333, 0.362], ["H", 0.3333, 1.0, 0.3403], ["H", 0.1667, 0.1667, 0.3403], ["H", 0.3333, 0.5, 0.3403], ["H", 0.5, 0.8333, 0.3403], ["H", 0.6667, 0.6667, 0.3403], ["H", 0.6667, 0.1667, 0.3403], ["H", 0.8333, 0.5, 0.3403], ["H", 0.0, 0.8333, 0.3403], ["H", 1.0, 0.3333, 0.3403], ["Ga", 0.0001, 0.5013, 0.0], ["Ga", 0.1625, 0.8347, 0.9996], ["Ga", 0.9956, 0.0009, 0.9998], ["Ga", 0.1644, 0.3348, 0.0007], ["Ga", 0.3301, 0.6678, 0.9999], ["Ga", 0.3302, 0.1685, 0.0003], ["Ga", 0.4966, 0.5022, 0.9994], ["Ga", 0.6632, 0.8343, 1.0], ["Ga", 0.4953, 0.0008, 0.0001], ["Ga", 0.6624, 0.3339, 0.0013], ["Ga", 0.8309, 0.6676, 0.0001], ["Ga", 0.8293, 0.1674, 0.0007], ["N", 0.1653, 0.6701, 0.0138], ["N", 0.3301, 0.0017, 0.0138], ["N", 0.1628, 0.1655, 0.0138], ["N", 0.33, 0.5018, 0.0139], ["N", 0.4983, 0.8356, 0.0136], ["N", 0.4958, 0.3356, 0.0138], ["N", 0.664, 0.6679, 0.0134], ["N", 0.8297, 0.9993, 0.0138], ["N", 0.6623, 0.1664, 0.0139], ["N", 0.8308, 0.5009, 0.0138], ["N", 0.9969, 0.8351, 0.0134], ["N", 0.997, 0.3329, 0.0141], ["Ga", 0.1667, 0.6672, 0.0549], ["Ga", 0.3329, 0.0001, 0.055], ["Ga", 0.1662, 0.1664, 0.0551], ["Ga", 0.3331, 0.5004, 0.055], ["Ga", 0.5, 0.8336, 0.055], ["Ga", 0.4993, 0.3338, 0.0551], ["Ga", 0.6664, 0.6668, 0.0548], ["Ga", 0.833, 0.9997, 0.0551], ["Ga", 0.6661, 0.1664, 0.0552], ["Ga", 0.8335, 0.5004, 0.055], ["Ga", 0.9999, 0.8336, 0.0549], ["Ga", 0.9998, 0.3335, 0.0552], ["N", 0.0, 0.5, 0.0688], ["N", 0.1667, 0.8333, 0.0688], ["N", 0.0, 0.0, 0.0688], ["N", 0.1667, 0.3333, 0.0688], ["N", 0.3333, 0.6667, 0.0688], ["N", 0.3333, 0.1667, 0.0688], ["N", 0.5, 0.5, 0.0688], ["N", 0.6667, 0.8333, 0.0688], ["N", 0.5, 0.0, 0.0688], ["N", 0.6667, 0.3333, 0.0688], ["N", 0.8333, 0.6667, 0.0688], ["N", 0.8333, 0.1667, 0.0688], ["Ga", 0.0, 0.5, 0.1104], ["Ga", 0.1667, 0.8333, 0.1104], ["Ga", 0.0, 0.0, 0.1104], ["Ga", 0.1667, 0.3333, 0.1104], ["Ga", 0.3333, 0.6667, 0.1104], ["Ga", 0.3333, 0.1667, 0.1104], ["Ga", 0.5, 0.5, 0.1104], ["Ga", 0.6667, 0.8333, 0.1104], ["Ga", 0.5, 0.0, 0.1104], ["Ga", 0.6667, 0.3333, 0.1104], ["Ga", 0.8333, 0.6667, 0.1104], ["Ga", 0.8333, 0.1667, 0.1104], ["N", 0.1667, 0.6667, 0.124], ["N", 0.3333, 1.0, 0.124], ["N", 0.1667, 0.1667, 0.124], ["N", 0.3333, 0.5, 0.124], ["N", 0.5, 0.8333, 0.124], ["N", 0.5, 0.3333, 0.124], ["N", 0.6667, 0.6667, 0.124], ["N", 0.8333, 1.0, 0.124], ["N", 0.6667, 0.1667, 0.124], ["N", 0.8333, 0.5, 0.124], ["N", 0.0, 0.8333, 0.124], ["N", 1.0, 0.3333, 0.124], ["Ga", 0.1667, 0.6667, 0.1656], ["Ga", 0.3333, 1.0, 0.1656], ["Ga", 0.1667, 0.1667, 0.1656], ["Ga", 0.3333, 0.5, 0.1656], ["Ga", 0.5, 0.8333, 0.1656], ["Ga", 0.5, 0.3333, 0.1656], ["Ga", 0.6667, 0.6667, 0.1656], ["Ga", 0.8333, 1.0, 0.1656], ["Ga", 0.6667, 0.1667, 0.1656], ["Ga", 0.8333, 0.5, 0.1656], ["Ga", 0.0, 0.8333, 0.1656], ["Ga", 1.0, 0.3333, 0.1656], ["N", 0.0, 0.5, 0.1792], ["N", 0.1667, 0.8333, 0.1792], ["N", 0.0, 0.0, 0.1792], ["N", 0.1667, 0.3333, 0.1792], ["N", 0.3333, 0.6667, 0.1792], ["N", 0.3333, 0.1667, 0.1792], ["N", 0.5, 0.5, 0.1792], ["N", 0.6667, 0.8333, 0.1792], ["N", 0.5, 0.0, 0.1792], ["N", 0.6667, 0.3333, 0.1792], ["N", 0.8333, 0.6667, 0.1792], ["N", 0.8333, 0.1667, 0.1792], ["Ga", 0.0, 0.5, 0.2208], ["Ga", 0.1667, 0.8333, 0.2208], ["Ga", 0.0, 0.0, 0.2208], ["Ga", 0.1667, 0.3333, 0.2208], ["Ga", 0.3333, 0.6667, 0.2208], ["Ga", 0.3333, 0.1667, 0.2208], ["Ga", 0.5, 0.5, 0.2208], ["Ga", 0.6667, 0.8333, 0.2208], ["Ga", 0.5, 0.0, 0.2208], ["Ga", 0.6667, 0.3333, 0.2208], ["Ga", 0.8333, 0.6667, 0.2208], ["Ga", 0.8333, 0.1667, 0.2208], ["N", 0.1667, 0.6667, 0.2344], ["N", 0.3333, 1.0, 0.2344], ["N", 0.1667, 0.1667, 0.2344], ["N", 0.3333, 0.5, 0.2344], ["N", 0.5, 0.8333, 0.2344], ["N", 0.5, 0.3333, 0.2344], ["N", 0.6667, 0.6667, 0.2344], ["N", 0.8333, 1.0, 0.2344], ["N", 0.6667, 0.1667, 0.2344], ["N", 0.8333, 0.5, 0.2344], ["N", 0.0, 0.8333, 0.2344], ["N", 1.0, 0.3333, 0.2344], ["H", 0.3333, 1.0, 0.2561], ["H", 0.1667, 0.1667, 0.2561], ["H", 0.3333, 0.5, 0.2561], ["H", 0.5, 0.8333, 0.2561], ["H", 0.6667, 0.6667, 0.2561], ["H", 0.6667, 0.1667, 0.2561], ["H", 0.8333, 0.5, 0.2561], ["H", 0.0, 0.8333, 0.2561], ["H", 1.0, 0.3333, 0.2561], ["In", 0.9267, 0.9354, 0.7723], ["O", 0.0102, 0.9225, 0.7346], ["O", 0.415, 0.7555, 0.7962], ["In", 0.1604, 0.4195, 0.8831], ["O", 0.8396, 0.8014, 0.6877], ["O", 0.0807, 0.6728, 0.7465], ["O", 0.6801, 0.9949, 0.7968], ["O", 0.5146, 0.0047, 0.6363], ["O", 0.3298, 0.2693, 0.7075], ["Sc", 0.4366, 0.1315, 0.7688], ["O", 0.144, 0.1744, 0.9122], ["O", 0.5079, 0.5895, 0.7507], ["Sc", 0.6998, 0.3136, 0.8233], ["In", 0.0097, 0.7039, 0.891], ["Sc", 0.2097, 0.0651, 0.72], ["In", 0.6614, 0.5467, 0.7673], ["O", 0.25, 0.5841, 0.8546], ["O", 0.1283, 0.6283, 0.7979], ["O", 0.0245, 0.2374, 0.8585], ["In", 0.8625, 0.1255, 0.8249], ["In", 0.8124, 0.9607, 0.7033], ["Sc", 0.9428, 0.5076, 0.7731], ["Sc", 0.0031, 0.8396, 0.6577], ["O", 0.7275, 0.1699, 0.8483], ["O", 0.2139, 0.11, 0.8486], ["O", 0.485, 0.004, 0.9603], ["Sc", 0.5062, 0.824, 0.6573], ["O", 0.192, 0.7178, 0.9032], ["O", 0.1696, 0.8364, 0.6356], ["O", 0.6534, 0.3326, 0.9622], ["O", 0.3373, 0.502, 0.9084], ["O", 0.5317, 0.34, 0.7548], ["O", 0.8377, 0.1627, 0.6362], ["In", 0.1944, 0.1887, 0.8089], ["O", 0.9867, 0.0011, 0.9595], ["O", 0.1875, 0.3407, 0.6357], ["O", 0.7377, 0.7493, 0.7862], ["Sc", 0.3087, 0.8219, 0.9379], ["O", 0.6063, 0.1466, 0.7427], ["In", 0.3612, 0.6089, 0.7139], ["O", 0.8634, 0.945, 0.848], ["O", 0.8166, 0.0173, 0.907], ["O", 0.998, 0.9946, 0.6357], ["O", 0.3442, 0.691, 0.9612], ["O", 0.6531, 0.693, 0.9088], ["O", 0.8072, 0.5404, 0.7403], ["O", 0.6547, 0.9954, 0.6868], ["In", 0.6842, 0.8191, 0.8722], ["O", 0.3195, 0.979, 0.7378], ["Sc", 0.2688, 0.7869, 0.7629], ["In", 0.8347, 0.7116, 0.8239], ["O", 0.2132, 0.4418, 0.7392], ["In", 0.625, 0.4869, 0.8843], ["O", 0.6582, 0.4698, 0.6863], ["Sc", 0.9942, 0.1969, 0.9389], ["O", 0.9951, 0.7069, 0.8486], ["O", 0.3244, 0.9351, 0.7931], ["O", 0.5146, 0.489, 0.6387], ["Sc", 0.3603, 0.7757, 0.8749], ["O", 0.5238, 0.6887, 0.6859], ["O", 0.8301, 0.6624, 0.637], ["O", 0.169, 0.9721, 0.6833], ["Sc", 0.5083, 0.1844, 0.9355], ["Sc", 0.6857, 0.1692, 0.6597], ["O", 0.3498, 0.1652, 0.6374], ["O", 0.3494, 0.8397, 0.6808], ["In", 0.816, 0.2021, 0.887], ["O", 0.334, 0.1755, 0.9605], ["O", 0.0045, 0.5028, 0.9619], ["Sc", 0.8363, 0.4929, 0.6587], ["In", 0.1615, 0.8224, 0.8216], ["Sc", 0.6854, 0.3465, 0.7177], ["In", 0.8235, 0.8207, 0.9362], ["In", 0.9623, 0.724, 0.7194], ["O", 0.8595, 0.3078, 0.7996], ["O", 0.3358, 0.0281, 0.9109], ["O", 0.1714, 0.8541, 0.9605], ["O", 0.7813, 0.5139, 0.801], ["O", 0.9845, 0.1646, 0.6965], ["O", 0.6575, 0.8304, 0.9597], ["Sc", 0.3353, 0.9973, 0.6581], ["In", 0.1627, 0.0104, 0.9358], ["O", 0.3356, 0.6866, 0.6349], ["O", 0.9884, 0.3376, 0.9104], ["O", 0.5712, 0.3136, 0.8561], ["O", 0.4808, 0.5134, 0.9609], ["O", 0.995, 0.8778, 0.9055], ["Sc", 0.4766, 0.6592, 0.935], ["In", 0.3943, 0.1305, 0.8703], ["O", 0.4798, 0.3235, 0.91], ["O", 0.6553, 0.8034, 0.6363], ["O", 0.9935, 0.1233, 0.7936], ["O", 0.8215, 0.5289, 0.9019], ["In", 0.4554, 0.3212, 0.6685], ["O", 0.8325, 0.6671, 0.9607], ["In", 0.5834, 0.7966, 0.7689], ["O", 0.4743, 0.8266, 0.9128], ["In", 0.0276, 0.3668, 0.7109], ["O", 0.5462, 0.1579, 0.805], ["O", 0.2594, 0.1589, 0.7685], ["O", 0.6753, 0.6382, 0.8533], ["In", 0.3456, 0.3661, 0.7503], ["O", 0.8233, 0.1488, 0.9618], ["O", 0.1772, 0.5348, 0.6892], ["In", 0.3314, 0.3447, 0.9356], ["Sc", 0.6578, 0.6526, 0.6625], ["Sc", 0.5003, 0.9539, 0.8186], ["O", 0.7719, 0.9685, 0.7467], ["O", 0.6865, 0.3263, 0.636], ["In", 0.2654, 0.5571, 0.8108], ["O", 0.0152, 0.8613, 0.8021], ["O", 0.5125, 0.1577, 0.6855], ["O", 0.1598, 0.3166, 0.962], ["O", 0.6489, 0.1627, 0.9127], ["In", 0.7756, 0.1566, 0.765], ["In", 0.0223, 0.1797, 0.6528], ["In", 0.835, 0.4879, 0.9441], ["O", 0.5388, 0.8523, 0.8527], ["In", 0.6511, 0.9992, 0.9366], ["O", 0.8183, 0.3372, 0.688], ["In", 0.4856, 0.9819, 0.7128], ["In", 0.0346, 0.058, 0.8752], ["O", 0.0041, 0.5165, 0.6358], ["Sc", 0.1715, 0.6592, 0.6594], ["O", 0.3018, 0.4003, 0.8], ["O", 0.3399, 0.9228, 0.8514], ["O", 0.4323, 0.798, 0.7387], ["O", 0.8959, 0.3484, 0.7439], ["O", 0.9984, 0.6664, 0.6804]]}, "structure_after_r2scan": {"lattice_angstrom": [[9.567, 5.524, 0.0], [-9.567, 5.524, 0.0], [0.0, 0.0, 47.043]], "sites_fractional": [["Ga", 0.0027, 0.4994, 0.5965], ["Ga", 0.1694, 0.8316, 0.5954], ["Ga", 0.0021, 0.9991, 0.5954], ["Ga", 0.1735, 0.3368, 0.597], ["Ga", 0.3361, 0.667, 0.596], ["Ga", 0.3365, 0.1685, 0.5974], ["Ga", 0.5015, 0.4971, 0.5987], ["Ga", 0.6697, 0.8301, 0.5968], ["Ga", 0.5044, 0.0002, 0.5959], ["Ga", 0.6689, 0.3316, 0.5965], ["Ga", 0.8327, 0.6636, 0.5964], ["Ga", 0.8356, 0.1661, 0.596], ["N", 0.1688, 0.6658, 0.5822], ["N", 0.3364, 0.0007, 0.5833], ["N", 0.1699, 0.1665, 0.583], ["N", 0.3393, 0.5018, 0.5832], ["N", 0.5045, 0.834, 0.5827], ["N", 0.5026, 0.3329, 0.5833], ["N", 0.6669, 0.6629, 0.5831], ["N", 0.8344, 0.9982, 0.5828], ["N", 0.6697, 0.1662, 0.5824], ["N", 0.8352, 0.4991, 0.5828], ["N", 0.0008, 0.8309, 0.583], ["N", 0.0034, 0.3333, 0.5831], ["Ga", 0.1669, 0.6663, 0.5411], ["Ga", 0.334, 0.0007, 0.5416], ["Ga", 0.1675, 0.167, 0.5416], ["Ga", 0.3346, 0.5002, 0.5417], ["Ga", 0.5008, 0.8335, 0.5414], ["Ga", 0.5003, 0.3337, 0.5418], ["Ga", 0.6661, 0.6657, 0.5417], ["Ga", 0.833, 0.9996, 0.5414], ["Ga", 0.6671, 0.1668, 0.5412], ["Ga", 0.8336, 0.5, 0.5415], ["Ga", 0.9998, 0.8327, 0.5413], ["Ga", 0.0007, 0.3335, 0.5416], ["N", 0.0, 0.5, 0.5276], ["N", 0.1667, 0.8333, 0.5276], ["N", 0.0, 0.0, 0.5276], ["N", 0.1667, 0.3333, 0.5276], ["N", 0.3333, 0.6667, 0.5276], ["N", 0.3333, 0.1667, 0.5276], ["N", 0.5, 0.5, 0.5276], ["N", 0.6667, 0.8333, 0.5276], ["N", 0.5, 0.0, 0.5276], ["N", 0.6667, 0.3333, 0.5276], ["N", 0.8333, 0.6667, 0.5276], ["N", 0.8333, 0.1667, 0.5276], ["Ga", 0.0, 0.5, 0.486], ["Ga", 0.1667, 0.8333, 0.486], ["Ga", 0.0, 0.0, 0.486], ["Ga", 0.1667, 0.3333, 0.486], ["Ga", 0.3333, 0.6667, 0.486], ["Ga", 0.3333, 0.1667, 0.486], ["Ga", 0.5, 0.5, 0.486], ["Ga", 0.6667, 0.8333, 0.486], ["Ga", 0.5, 0.0, 0.486], ["Ga", 0.6667, 0.3333, 0.486], ["Ga", 0.8333, 0.6667, 0.486], ["Ga", 0.8333, 0.1667, 0.486], ["N", 0.1667, 0.6667, 0.4724], ["N", 0.3333, 1.0, 0.4724], ["N", 0.1667, 0.1667, 0.4724], ["N", 0.3333, 0.5, 0.4724], ["N", 0.5, 0.8333, 0.4724], ["N", 0.5, 0.3333, 0.4724], ["N", 0.6667, 0.6667, 0.4724], ["N", 0.8333, 1.0, 0.4724], ["N", 0.6667, 0.1667, 0.4724], ["N", 0.8333, 0.5, 0.4724], ["N", 0.0, 0.8333, 0.4724], ["N", 1.0, 0.3333, 0.4724], ["Ga", 0.1667, 0.6667, 0.4308], ["Ga", 0.3333, 1.0, 0.4308], ["Ga", 0.1667, 0.1667, 0.4308], ["Ga", 0.3333, 0.5, 0.4308], ["Ga", 0.5, 0.8333, 0.4308], ["Ga", 0.5, 0.3333, 0.4308], ["Ga", 0.6667, 0.6667, 0.4308], ["Ga", 0.8333, 1.0, 0.4308], ["Ga", 0.6667, 0.1667, 0.4308], ["Ga", 0.8333, 0.5, 0.4308], ["Ga", 0.0, 0.8333, 0.4308], ["Ga", 1.0, 0.3333, 0.4308], ["N", 0.0, 0.5, 0.4172], ["N", 0.1667, 0.8333, 0.4172], ["N", 0.0, 0.0, 0.4172], ["N", 0.1667, 0.3333, 0.4172], ["N", 0.3333, 0.6667, 0.4172], ["N", 0.3333, 0.1667, 0.4172], ["N", 0.5, 0.5, 0.4172], ["N", 0.6667, 0.8333, 0.4172], ["N", 0.5, 0.0, 0.4172], ["N", 0.6667, 0.3333, 0.4172], ["N", 0.8333, 0.6667, 0.4172], ["N", 0.8333, 0.1667, 0.4172], ["Ga", 0.0, 0.5, 0.3756], ["Ga", 0.1667, 0.8333, 0.3756], ["Ga", 0.0, 0.0, 0.3756], ["Ga", 0.1667, 0.3333, 0.3756], ["Ga", 0.3333, 0.6667, 0.3756], ["Ga", 0.3333, 0.1667, 0.3756], ["Ga", 0.5, 0.5, 0.3756], ["Ga", 0.6667, 0.8333, 0.3756], ["Ga", 0.5, 0.0, 0.3756], ["Ga", 0.6667, 0.3333, 0.3756], ["Ga", 0.8333, 0.6667, 0.3756], ["Ga", 0.8333, 0.1667, 0.3756], ["N", 0.1667, 0.6667, 0.362], ["N", 0.3333, 1.0, 0.362], ["N", 0.1667, 0.1667, 0.362], ["N", 0.3333, 0.5, 0.362], ["N", 0.5, 0.8333, 0.362], ["N", 0.5, 0.3333, 0.362], ["N", 0.6667, 0.6667, 0.362], ["N", 0.8333, 1.0, 0.362], ["N", 0.6667, 0.1667, 0.362], ["N", 0.8333, 0.5, 0.362], ["N", 0.0, 0.8333, 0.362], ["N", 1.0, 0.3333, 0.362], ["H", 0.3333, 1.0, 0.3403], ["H", 0.1667, 0.1667, 0.3403], ["H", 0.3333, 0.5, 0.3403], ["H", 0.5, 0.8333, 0.3403], ["H", 0.6667, 0.6667, 0.3403], ["H", 0.6667, 0.1667, 0.3403], ["H", 0.8333, 0.5, 0.3403], ["H", 0.0, 0.8333, 0.3403], ["H", 1.0, 0.3333, 0.3403], ["Ga", 0.0013, 0.5008, 0.9994], ["Ga", 0.1633, 0.8346, 0.9998], ["Ga", 0.9965, 0.0014, 0.9997], ["Ga", 0.1653, 0.3347, 0.0003], ["Ga", 0.3311, 0.6675, 0.9998], ["Ga", 0.331, 0.1687, 0.0007], ["Ga", 0.4974, 0.5018, 0.9993], ["Ga", 0.6638, 0.8333, 0.0], ["Ga", 0.4958, 0.0005, 0.0007], ["Ga", 0.664, 0.3345, 0.0012], ["Ga", 0.8319, 0.6685, 0.0001], ["Ga", 0.8307, 0.1679, 1.0], ["N", 0.166, 0.6696, 0.0134], ["N", 0.3305, 0.0017, 0.0138], ["N", 0.1635, 0.166, 0.0136], ["N", 0.331, 0.5014, 0.0136], ["N", 0.499, 0.8352, 0.0135], ["N", 0.4972, 0.3357, 0.0137], ["N", 0.6645, 0.6675, 0.0133], ["N", 0.8304, 0.9998, 0.0134], ["N", 0.6641, 0.1669, 0.0136], ["N", 0.8326, 0.5018, 0.0134], ["N", 0.9978, 0.8357, 0.0133], ["N", 0.9981, 0.3327, 0.0137], ["Ga", 0.1667, 0.667, 0.0549], ["Ga", 0.3329, 0.0001, 0.0552], ["Ga", 0.1661, 0.1665, 0.0551], ["Ga", 0.333, 0.5003, 0.055], ["Ga", 0.4999, 0.8335, 0.0551], ["Ga", 0.4995, 0.334, 0.0552], ["Ga", 0.6663, 0.6666, 0.055], ["Ga", 0.8331, 0.9999, 0.055], ["Ga", 0.6665, 0.1666, 0.0552], ["Ga", 0.8338, 0.5005, 0.055], ["Ga", 0.9999, 0.8338, 0.055], ["Ga", 0.9999, 0.3334, 0.055], ["N", 0.0, 0.5, 0.0688], ["N", 0.1667, 0.8333, 0.0688], ["N", 0.0, 0.0, 0.0688], ["N", 0.1667, 0.3333, 0.0688], ["N", 0.3333, 0.6667, 0.0688], ["N", 0.3333, 0.1667, 0.0688], ["N", 0.5, 0.5, 0.0688], ["N", 0.6667, 0.8333, 0.0688], ["N", 0.5, 0.0, 0.0688], ["N", 0.6667, 0.3333, 0.0688], ["N", 0.8333, 0.6667, 0.0688], ["N", 0.8333, 0.1667, 0.0688], ["Ga", 0.0, 0.5, 0.1104], ["Ga", 0.1667, 0.8333, 0.1104], ["Ga", 0.0, 0.0, 0.1104], ["Ga", 0.1667, 0.3333, 0.1104], ["Ga", 0.3333, 0.6667, 0.1104], ["Ga", 0.3333, 0.1667, 0.1104], ["Ga", 0.5, 0.5, 0.1104], ["Ga", 0.6667, 0.8333, 0.1104], ["Ga", 0.5, 0.0, 0.1104], ["Ga", 0.6667, 0.3333, 0.1104], ["Ga", 0.8333, 0.6667, 0.1104], ["Ga", 0.8333, 0.1667, 0.1104], ["N", 0.1667, 0.6667, 0.124], ["N", 0.3333, 1.0, 0.124], ["N", 0.1667, 0.1667, 0.124], ["N", 0.3333, 0.5, 0.124], ["N", 0.5, 0.8333, 0.124], ["N", 0.5, 0.3333, 0.124], ["N", 0.6667, 0.6667, 0.124], ["N", 0.8333, 1.0, 0.124], ["N", 0.6667, 0.1667, 0.124], ["N", 0.8333, 0.5, 0.124], ["N", 0.0, 0.8333, 0.124], ["N", 1.0, 0.3333, 0.124], ["Ga", 0.1667, 0.6667, 0.1656], ["Ga", 0.3333, 1.0, 0.1656], ["Ga", 0.1667, 0.1667, 0.1656], ["Ga", 0.3333, 0.5, 0.1656], ["Ga", 0.5, 0.8333, 0.1656], ["Ga", 0.5, 0.3333, 0.1656], ["Ga", 0.6667, 0.6667, 0.1656], ["Ga", 0.8333, 1.0, 0.1656], ["Ga", 0.6667, 0.1667, 0.1656], ["Ga", 0.8333, 0.5, 0.1656], ["Ga", 0.0, 0.8333, 0.1656], ["Ga", 1.0, 0.3333, 0.1656], ["N", 0.0, 0.5, 0.1792], ["N", 0.1667, 0.8333, 0.1792], ["N", 0.0, 0.0, 0.1792], ["N", 0.1667, 0.3333, 0.1792], ["N", 0.3333, 0.6667, 0.1792], ["N", 0.3333, 0.1667, 0.1792], ["N", 0.5, 0.5, 0.1792], ["N", 0.6667, 0.8333, 0.1792], ["N", 0.5, 0.0, 0.1792], ["N", 0.6667, 0.3333, 0.1792], ["N", 0.8333, 0.6667, 0.1792], ["N", 0.8333, 0.1667, 0.1792], ["Ga", 0.0, 0.5, 0.2208], ["Ga", 0.1667, 0.8333, 0.2208], ["Ga", 0.0, 0.0, 0.2208], ["Ga", 0.1667, 0.3333, 0.2208], ["Ga", 0.3333, 0.6667, 0.2208], ["Ga", 0.3333, 0.1667, 0.2208], ["Ga", 0.5, 0.5, 0.2208], ["Ga", 0.6667, 0.8333, 0.2208], ["Ga", 0.5, 0.0, 0.2208], ["Ga", 0.6667, 0.3333, 0.2208], ["Ga", 0.8333, 0.6667, 0.2208], ["Ga", 0.8333, 0.1667, 0.2208], ["N", 0.1667, 0.6667, 0.2344], ["N", 0.3333, 1.0, 0.2344], ["N", 0.1667, 0.1667, 0.2344], ["N", 0.3333, 0.5, 0.2344], ["N", 0.5, 0.8333, 0.2344], ["N", 0.5, 0.3333, 0.2344], ["N", 0.6667, 0.6667, 0.2344], ["N", 0.8333, 1.0, 0.2344], ["N", 0.6667, 0.1667, 0.2344], ["N", 0.8333, 0.5, 0.2344], ["N", 0.0, 0.8333, 0.2344], ["N", 1.0, 0.3333, 0.2344], ["H", 0.3333, 1.0, 0.2561], ["H", 0.1667, 0.1667, 0.2561], ["H", 0.3333, 0.5, 0.2561], ["H", 0.5, 0.8333, 0.2561], ["H", 0.6667, 0.6667, 0.2561], ["H", 0.6667, 0.1667, 0.2561], ["H", 0.8333, 0.5, 0.2561], ["H", 0.0, 0.8333, 0.2561], ["H", 1.0, 0.3333, 0.2561], ["In", 0.9384, 0.9528, 0.7717], ["O", 0.0127, 0.9323, 0.7335], ["O", 0.4385, 0.771, 0.7974], ["In", 0.1779, 0.4291, 0.8799], ["O", 0.8412, 0.802, 0.6873], ["O", 0.0837, 0.6903, 0.7465], ["O", 0.6999, 0.0084, 0.7975], ["O", 0.5152, 0.0045, 0.6358], ["O", 0.3358, 0.2713, 0.7074], ["Sc", 0.4433, 0.1381, 0.7692], ["O", 0.1506, 0.173, 0.9119], ["O", 0.521, 0.5983, 0.7495], ["Sc", 0.7152, 0.3279, 0.8221], ["In", 0.0179, 0.709, 0.8897], ["Sc", 0.2139, 0.0681, 0.7194], ["In", 0.6735, 0.5542, 0.7663], ["O", 0.2712, 0.6016, 0.8538], ["O", 0.1453, 0.6119, 0.7915], ["O", 0.0964, 0.262, 0.8494], ["In", 0.885, 0.1487, 0.8237], ["In", 0.8126, 0.9611, 0.7027], ["Sc", 0.9586, 0.5126, 0.7713], ["Sc", 0.0046, 0.8402, 0.657], ["O", 0.7589, 0.1982, 0.8483], ["O", 0.2352, 0.1052, 0.8471], ["O", 0.4854, 0.003, 0.9607], ["Sc", 0.5074, 0.8247, 0.6568], ["O", 0.1992, 0.7208, 0.9022], ["O", 0.1711, 0.8373, 0.6352], ["O", 0.6568, 0.3337, 0.9618], ["O", 0.3453, 0.5008, 0.9075], ["O", 0.5408, 0.3464, 0.7548], ["O", 0.8371, 0.1614, 0.6356], ["In", 0.2046, 0.2184, 0.8106], ["O", 0.9891, 0.0029, 0.959], ["O", 0.1886, 0.3396, 0.6355], ["O", 0.7538, 0.7576, 0.7851], ["Sc", 0.3081, 0.8184, 0.9378], ["O", 0.6114, 0.1511, 0.742], ["In", 0.3658, 0.6136, 0.714], ["O", 0.8827, 0.9776, 0.8492], ["O", 0.8118, 0.015, 0.9076], ["O", 0.9981, 0.9936, 0.635], ["O", 0.3449, 0.6872, 0.9609], ["O", 0.6568, 0.693, 0.9079], ["O", 0.8117, 0.5419, 0.7383], ["O", 0.6552, 0.9959, 0.6865], ["In", 0.7055, 0.8327, 0.8719], ["O", 0.3256, 0.988, 0.7383], ["Sc", 0.2685, 0.7883, 0.7646], ["In", 0.8587, 0.7186, 0.8216], ["O", 0.2215, 0.4394, 0.7379], ["In", 0.637, 0.4993, 0.8843], ["O", 0.659, 0.47, 0.6852], ["Sc", 0.9982, 0.1966, 0.9381], ["O", 0.0303, 0.7396, 0.8474], ["O", 0.3361, 0.9423, 0.7944], ["O", 0.5164, 0.4895, 0.638], ["Sc", 0.3754, 0.7909, 0.8748], ["O", 0.5263, 0.691, 0.6855], ["O", 0.8315, 0.6633, 0.6365], ["O", 0.1712, 0.9728, 0.6831], ["Sc", 0.5064, 0.1822, 0.9374], ["Sc", 0.6868, 0.1698, 0.6592], ["O", 0.3521, 0.1651, 0.6367], ["O", 0.3518, 0.8415, 0.6807], ["In", 0.8059, 0.1978, 0.8888], ["O", 0.3343, 0.1751, 0.9606], ["O", 0.0029, 0.4965, 0.961], ["Sc", 0.8384, 0.4936, 0.6582], ["In", 0.196, 0.909, 0.8266], ["Sc", 0.6872, 0.3493, 0.7164], ["In", 0.8264, 0.8232, 0.9358], ["In", 0.9625, 0.7307, 0.7184], ["O", 0.8694, 0.3175, 0.7985], ["O", 0.3373, 0.0269, 0.9119], ["O", 0.1706, 0.8501, 0.9604], ["O", 0.7982, 0.5247, 0.8], ["O", 0.9855, 0.1638, 0.6956], ["O", 0.6593, 0.8283, 0.9596], ["Sc", 0.3377, 0.9985, 0.6577], ["In", 0.1632, 0.0069, 0.9359], ["O", 0.336, 0.6887, 0.6345], ["O", 0.0001, 0.3252, 0.9051], ["O", 0.5892, 0.3312, 0.8556], ["O", 0.4847, 0.5111, 0.9604], ["O", 0.998, 0.8797, 0.9047], ["Sc", 0.4791, 0.6577, 0.9348], ["In", 0.4248, 0.15, 0.8737], ["O", 0.4852, 0.3222, 0.9086], ["O", 0.6557, 0.8035, 0.6357], ["O", 0.0085, 0.1449, 0.7912], ["O", 0.8317, 0.5315, 0.9012], ["In", 0.4552, 0.3217, 0.6677], ["O", 0.8341, 0.6699, 0.9605], ["In", 0.5942, 0.802, 0.7683], ["O", 0.4767, 0.8265, 0.9135], ["In", 0.0358, 0.3658, 0.7103], ["O", 0.5643, 0.1673, 0.8042], ["O", 0.2699, 0.1688, 0.7712], ["O", 0.7112, 0.6593, 0.8535], ["In", 0.3571, 0.3716, 0.7504], ["O", 0.826, 0.152, 0.9607], ["O", 0.1811, 0.5389, 0.6894], ["In", 0.3351, 0.3438, 0.9351], ["Sc", 0.6591, 0.6527, 0.6619], ["Sc", 0.5193, 0.9639, 0.8185], ["O", 0.7753, 0.9733, 0.7461], ["O", 0.6884, 0.3268, 0.6354], ["In", 0.2875, 0.5711, 0.8103], ["O", 0.0305, 0.8873, 0.8021], ["O", 0.513, 0.158, 0.6848], ["O", 0.1621, 0.3171, 0.9613], ["O", 0.634, 0.1526, 0.9115], ["In", 0.7805, 0.1632, 0.7644], ["In", 0.0215, 0.1781, 0.652], ["In", 0.8374, 0.4941, 0.944], ["O", 0.5584, 0.8678, 0.854], ["In", 0.6491, 0.9957, 0.9375], ["O", 0.8189, 0.3378, 0.6872], ["In", 0.4862, 0.9828, 0.713], ["In", 0.0603, 0.0727, 0.8736], ["O", 0.0062, 0.5183, 0.6353], ["Sc", 0.1722, 0.6604, 0.6593], ["O", 0.3354, 0.4224, 0.7992], ["O", 0.3752, 0.9534, 0.8531], ["O", 0.4328, 0.7998, 0.7395], ["O", 0.9057, 0.3515, 0.7428], ["O", 0.9996, 0.6682, 0.6798]]}, "definitions": "The barrier for holes is the channel's valence edge less the insulator's, and that for electrons is the insulator's conduction edge less the channel's. By our own rule, the glass's valence edge passes over one filled level for every 20 anions, which in oxides usually puts it 0.2 to 0.7 eV under the highest, and with nitrogen can put it further. Its conduction edge passes over up to as many empty levels that are spread over fewer than ten atoms.", "run_times": ["r²SCAN and HSE06 on the channel's crystal (4 atoms): 11 s on 16 vCPUs (Intel Xeon).", "melt, quench and vibrations of the glass with PET-MAD, 6 runs (115 atoms): 2,616 to 2,950 s each on 4 vCPUs (AMD EPYC).", "r²SCAN relaxation of the glass in the DFT code, 6 runs (115 atoms): 189 to 421 s each on 16 vCPUs (AMD EPYC, Intel Xeon).", "levels of the glass in the DFT code, once with HSE06 and twice with dielectric-dependent PBE0, 6 runs (115 atoms): 357 to 938 s each on 16 vCPUs (AMD EPYC, Intel Xeon).", "melt and quench of the insulator on the channel with PET-MAD, 10 runs (297 atoms): 809 to 1,800 s each on 16 vCPUs (AMD EPYC, Intel Xeon).", "r²SCAN relaxation of the stack in the DFT code, 10 runs (387 atoms): 400 to 753 s each on 16 vCPUs (AMD EPYC, Intel Xeon)."]}